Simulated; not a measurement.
{"formula": "Mg2MnAl3S8", "space_group": "R-3m", "property": "relaxed structure and formation energy", "method": {"name": "r²SCAN", "program": "dft", "known_error": "On magnetic metals in our tests, it missed measured formation enthalpies by 0.08 eV per atom and volumes by 2% on average. Its competing phases and elements may have used any of our builds. Put on one zero, their energies agreed within 0.13 meV per atom in nine of ten, but about one magnetic run in fifty ended in another state."}, "notes": ["A learned potential took the relaxation's first steps, and DFT finished it. No distortion of lower symmetry was looked for, except any that an order of spins or orbitals brings, so the crystal may be unstable against one.", "The hull is built from a list of measured and predicted phases of these elements, in the same method. Most of those were relaxed by a learned potential and then loosely by DFT, which in a few left the potential's cell as it was.", "In our tests the cohesive energies of 22 transition metals missed by 0.4 eV per atom on average, and a compound carries its elements' errors in proportion.", "The states at the Fermi level are averaged over about 0.1 eV.", "A label such as S1 counts that element's sites, in the structure's order.", "Our list of phases has no other structure of this formula, so none was compared.", "The relaxed crystal is itself among the listed phases, one from the Materials Project.", "Without a U, r²SCAN can turn an insulating sulfide or selenide with moments into a metal, as r²SCAN did GaV₄S₈ in our tests, though most such metals had no gap in HSE06 either.", "r²SCAN can give a metal moments that are too large, or that the real one lacks, and can choose the wrong order."], "caution": "Some of these results are doubtful; see the notes after them.", "structure": {"cell": {"a": 7.204, "c": 17.741}, "sites": [["Mg", "6c", 0, 0, 0.3749], ["Mn", "3a", 0, 0, 0], ["Al", "9d", 0.5, 0, 0.5], ["S", "6c", 0, 0, 0.2385], ["S", "18h", 0.1519, 0.8481, 0.0892]], "relaxed_in": "r²SCAN", "before_relaxation": {"source": "a calculated one from the Materials Project", "space_group": "R-3m", "cell": {"a": 7.245, "c": 17.802}, "sites": [["Mg", "6c", 0, 0, 0.3751], ["Mn", "3a", 0, 0, 0], ["Al", "9d", 0.5, 0, 0.5], ["S", "6c", 0, 0, 0.2381], ["S", "18h", 0.1512, 0.8488, 0.0886]]}}, "values": {"formation_energy_eV_per_atom": -1.303, "energy_above_hull_meV_per_atom": 31, "cohesive_energy_eV_per_atom": 4.24, "band_gap_eV": 0.0, "states_at_fermi_level_per_eV_per_atom": 0.14, "unenhanced_sommerfeld_coefficient_mJ_per_K2_per_mol_of_atoms": 0.33, "density_g_per_cm3": 2.76, "volume_Å3_per_atom": 18.98, "magnetic_order": "ferromagnetic", "kind_of_order_is_decided_in_this_method": true, "net_moment_μB_per_formula_unit": 4.0, "dimensions_of_bonding": 3, "is_polar": false, "nearest_neighbours_Å": {"Al–S": 2.42, "Mg–S": 2.42, "Mn–S": 2.47}, "neighbours": {"Mg": "4 S at 2.42 Å [MgS₄ tetrahedron]", "Mn": "6 S at 2.47 Å [MnS₆ octahedron, angles 83 to 97°]", "Al": "6 S (4 at 2.42 and 2 at 2.44 Å) [AlS₆ octahedron, angles 84 to 96°]", "S1": "1 Mg at 2.42 Å and 3 Al at 2.44 Å", "S2": "1 Mg at 2.42 Å, 2 Al at 2.42 Å and 1 Mn at 2.47 Å"}, "shortest_distances_of_other_pairs_Å": {"Al–Al": 3.6, "Mn–Al": 3.61}, "lowest_mixture_of_other_formulas": [{"formula": "MgAl2S4", "space_group": "Pnma", "share_of_atoms": 0.75, "formation_energy_eV_per_atom": -1.401, "structure_is_from": "the Materials Project"}, {"formula": "MnS2", "space_group": "P-3m1", "share_of_atoms": 0.107, "formation_energy_eV_per_atom": -0.782, "structure_is_by_analogy": true}, {"formula": "MgS", "space_group": "Fm-3m", "share_of_atoms": 0.071, "formation_energy_eV_per_atom": -1.677, "structure_is_from": "the Materials Project"}, {"formula": "MnS", "space_group": "F-43m", "share_of_atoms": 0.071, "formation_energy_eV_per_atom": -1.12, "structure_is_from": "the Materials Project"}], "energy_above_that_mixture_meV_per_atom": 31}, "notes_on_the_results": {"notes": ["Through its 4 S, Mg shares corners with 3 Mn and 9 Al. Through its 6 S, Mn shares edges with 6 Al, and corners with 6 Mg. Through its 6 S, Al shares edges with 2 Mn and 4 Al, and corners with 6 Mg.", "The formation energy is relative to hcp Mg, antiferromagnetic δ-Mn (lower in r²SCAN than its usual form), fcc Al and orthorhombic S₈.", "The MnS in the mixture lies 45 meV per atom below its usual form, which is in space group Fm-3m (COD 9008675).", "The Mn ions lie on a symmetry axis and, by a rough count from the net moment, may have their d level partly filled, and no run started from a Jahn–Teller distortion that alternates from ion to ion. So r²SCAN could have missed a gap that needs such a distortion, or an order of the orbitals or charges.", "Its Fermi level lies about 0.4 eV below a gap of about 0.9 eV, with 1 hole between them for every 14 atoms."]}, "run_times": {"relaxation_and_ground_state": ["The learned potential PET-OMat, first guess at the structure, which DFT may not use (14 atoms): 10 s on 4 vCPUs (AMD EPYC).", "r²SCAN single point (14 atoms, 50 k-points, spin-polarised): 10 s on 4 vCPUs (AMD EPYC).", "r²SCAN single point, 10 runs (spin-polarised): from 8 s (14 atoms, 6×6×6 k-mesh, light settings) to 97 s (56 atoms, 128 k-points) on 16 vCPUs, summing to 4.0 min.", "r²SCAN relaxation, 2 runs (spin-polarised): 16 s (14 atoms, 196 k-points, 6 steps) and 38 s (28 atoms, 72 k-points, 9 steps) on 16 vCPUs (AMD EPYC).", "r²SCAN single point, 2 runs (28 atoms, spin-polarised): 9 s (24 k-points) and 40 s (192 k-points) on 16 vCPUs (AMD EPYC).", "r²SCAN relaxation (28 atoms, 81 k-points, spin-polarised, 5 steps): 26 s on 16 vCPUs (AMD EPYC).", "r²SCAN single point with band energies, 2 runs (14 atoms, 8×8×8 k-mesh, spin-polarised): 19 s (bands at 101 k-points) and 19 s (bands at 3 k-points) on 16 vCPUs (AMD EPYC).", "Together these used 1.8 vCPU-hours."]}}